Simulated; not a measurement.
{"formula": "RbGaH2AsO4F3", "space_group": "C2/c", "property": "Seebeck coefficient against doping and temperature", "of": {"carriers": "electrons"}, "method": {"name": "Boltzmann equation at a constant relaxation time, on r²SCAN's bands with spin–orbit coupling", "program": "The DFT code and BoltzTraP2 26.3.1", "known_error": "In our only tests with gaps over 1 eV in r²SCAN, on three oxides and TiCoSb, whose gaps reach 2.2 eV, it fell short of all 14 measured coefficients, typically by a third."}, "notes": ["BoltzTraP2 interpolated the bands from 107 k-points that symmetry leaves distinct, and misses further points near the edges by about 1 meV.", "Each mass is that of one parabolic band with as many electrons and the same conductivity or Seebeck coefficient.", "The values without an axis are for grains of all orientations side by side. In so low a symmetry the axes are the conductivity's principal ones, which are found anew at each doping and temperature.", "While one sign of carrier conducts, the coefficient depends on how the relaxation time changes with energy, and not on its length. The second set of values has scattering in proportion to the density of states, which in doped crystals missed measurements by more, nearly always falling short, and sometimes had the wrong sign.", "The highest power factor is sought among the dopings of 10¹⁷ to 10²¹ per cm³ that give the coefficient the carriers' own sign, and leave the Fermi level within 0.5 eV of the gap.", "Doping only moves the Fermi level in the static crystal's bands, which is crude at 10²¹ per cm³. Phonon drag and polarons are left out, and whether the crystal can be so doped or so heated isn't calculated.", "The remaining notes are on the crystal's structure and ground state.", "The gap in r²SCAN is typically 20 to 30% too narrow, by our tests."], "caution": "Some of these results are doubtful; see the notes after them.", "values": {"net_doping_per_cm3": [1e+18, 1e+19, 1e+20, 1e+21], "seebeck_coefficient_microvolt_per_K": {"300 K": [-416, -225, -75, null], "600 K": [-507, -311, -134, null], "900 K": [-561, -364, -178, null]}, "seebeck_coefficient_with_scattering_by_density_of_states_microvolt_per_K": {"300 K": [-367, -180, -49, null], "600 K": [-457, -263, -95, null], "900 K": [-509, -312, -131, null]}, "seebeck_coefficient_by_axis_microvolt_per_K": {"best conducting": {"300 K": [-417, -225, -75, null], "600 K": [-507, -311, -134, null], "900 K": [-561, -364, -178, null]}, "second": {"300 K": [-417, -225, -75, null], "600 K": [-507, -311, -134, null], "900 K": [-561, -364, -178, null]}, "third": {"300 K": [-416, -225, -75, null], "600 K": [-507, -311, -134, null], "900 K": [-560, -363, -178, null]}}, "conductivity_over_relaxation_time_1e18_per_ohm_m_s": {"300 K": [0.05, 0.5, 4.8, null], "600 K": [0.049, 0.48, 4.7, null], "900 K": [0.047, 0.47, 4.5, null]}, "conductivity_over_relaxation_time_by_axis_1e18_per_ohm_m_s": {"best conducting": {"300 K": [0.054, 0.53, 5.1, null], "600 K": [0.052, 0.52, 5.0, null], "900 K": [0.05, 0.5, 4.8, null]}, "second": {"300 K": [0.05, 0.5, 4.8, null], "600 K": [0.049, 0.48, 4.7, null], "900 K": [0.047, 0.47, 4.5, null]}, "third": {"300 K": [0.047, 0.47, 4.5, null], "600 K": [0.045, 0.45, 4.4, null], "900 K": [0.044, 0.43, 4.2, null]}}, "fermi_level_above_the_conduction_band_bottom_eV": {"300 K": [-0.06, 0.01, 0.13, null], "600 K": [-0.17, -0.05, 0.12, null], "900 K": [-0.31, -0.13, 0.09, null]}, "conductivity_mass_in_electron_masses": {"300 K": [0.56, 0.56, 0.59, null], "600 K": [0.58, 0.58, 0.6, null], "900 K": [0.6, 0.6, 0.62, null]}, "seebeck_mass_in_electron_masses": {"300 K": [0.55, 0.55, 0.56, null], "600 K": [0.56, 0.56, 0.56, null], "900 K": [0.56, 0.56, 0.57, null]}, "highest_power_factor_over_relaxation_time_1e10_W_per_m_K2_s": {"300 K": 3.1, "600 K": 8.4, "900 K": 15}, "doping_at_that_power_factor_per_cm3": {"300 K": 4e+19, "600 K": 1e+20, "900 K": 2e+20}, "seebeck_coefficient_at_that_power_factor_microvolt_per_K": {"300 K": -130, "600 K": -137, "900 K": -138}, "gap_of_these_bands_eV": 5.3}, "structure": {"cell": {"a": 11.887, "b": 8.628, "c": 7.281, "beta": 120.76}, "sites": [["Rb", "4c", 0.25, 0.25, 0], ["Ga", "4a", 0, 0, 0], ["H", "8f", 0.2014, 0.4123, 0.4188], ["As", "4e", 0, 0.3022, 0.25], ["O", "8f", 0.0645, 0.2001, 0.132], ["O", "8f", 0.1214, 0.4236, 0.4286], ["F", "4e", 0, 0.9173, 0.25], ["F", "8f", 0.1735, 0.0661, 0.6095]], "relaxed_in": "r²SCAN", "starting_structure": "a calculated one from the Materials Cloud three-dimensional crystals database, as copied in the data set Massive Atomic Diversity"}, "ground_state": {"method": "r²SCAN", "program": "dft", "energy_above_hull_meV_per_atom": 0, "magnetic_order": "none"}, "notes_on_the_results": {"notes": ["The bands have a gap of 5.30 eV, against a gap of 5.30 eV without spin–orbit coupling.", "Within 0.3 eV of their bottom, the conduction bands have minima at Γ (one valley).", "A null Seebeck coefficient at one doping is where the Fermi level would lie over 0.5 eV beyond the gap, which wasn't calculated."]}, "run_times": {"this_property": ["r²SCAN+SOC single point with band energies, 3 runs (24 atoms, 36 k-points): from 26 s (bands at 26 k-points) to 36 s (bands at 82 k-points) on 16 vCPUs (AMD EPYC), summing to 90 s.", "BoltzTraP2, band interpolation and Boltzmann transport (24 atoms, 15 bands, 107 irreducible k-points): 6 s on 4 vCPUs (AMD EPYC).", "BoltzTraP2, band interpolation and search for valleys (24 atoms, 15 bands, 107 irreducible k-points): 3 s on 4 vCPUs (AMD EPYC).", "Together these used 25 vCPU-minutes."]}}